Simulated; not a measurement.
{"formula": "YHIBr", "space_group": "R3m", "property": "relaxed structure and formation energy", "method": {"name": "r²SCAN+rVV10", "program": "dft", "known_error": "On layered crystals in our tests, it missed measured formation enthalpies by 0.08 eV per atom and volumes by 1.9% on average. Its competing phases and elements may have used any of our builds. Put on one zero, their energies agreed within 0.13 meV per atom in nine of ten, but about one magnetic run in fifty ended in another state."}, "notes": ["A learned potential took the relaxation's first steps, and DFT finished it. No distortion of lower symmetry was looked for, except any that an order of spins or orbitals brings, so the crystal may be unstable against one.", "The values with spin–orbit coupling rest on a further run, with no atom moved. All the others leave it out.", "The hull is built from a list of measured and predicted phases of these elements, in the same method. Most of those were relaxed by a learned potential and then loosely by DFT, which in a few left the potential's cell as it was.", "In our tests the cohesive energies of 22 transition metals missed by 0.4 eV per atom on average, and a compound carries its elements' errors in proportion.", "The formation energy leaves out zero-point energy, which matters with so much hydrogen.", "Our list of phases has no other structure of this formula, so none was compared.", "The gap of a halide in r²SCAN+rVV10 is typically 25 to 35% too narrow, by our tests.", "With spin–orbit coupling a gap in r²SCAN+rVV10 is usually too narrow, so it needn't be nearer the real one than the gap without."], "values": {"formation_energy_eV_per_atom": -1.569, "energy_above_hull_meV_per_atom": 7, "cohesive_energy_eV_per_atom": 3.97, "band_gap_eV": 3.49, "gap_is_direct": false, "least_direct_gap_eV": 3.76, "density_g_per_cm3": 5.06, "volume_Å3_per_atom": 24.33, "magnetic_order": "none", "formation_energy_with_spin_orbit_eV_per_atom": -1.561, "band_gap_with_spin_orbit_eV": 3.27, "least_direct_gap_with_spin_orbit_eV": 3.51, "dimensions_of_bonding": 2, "is_polar": true, "nearest_neighbours_Å": {"Y–H": 2.25, "Y–Br": 2.93, "H–I": 3.09}, "neighbours": {"Y": "3 H at 2.25 Å, 3 Br at 2.93 Å and 3 I at 3.11 Å", "H": "3 Y at 2.25 Å", "I": "3 H at 3.09 Å and 3 Y at 3.11 Å", "Br": "3 Y at 2.93 Å"}, "shortest_distances_of_other_pairs_Å": {"Y–Y": 3.9}, "lowest_mixture_of_other_formulas": [{"formula": "YHBr2", "space_group": "P6_3/mmc", "share_of_atoms": 0.5, "formation_energy_eV_per_atom": -1.758, "structure_is_by_analogy": true}, {"formula": "YHI2", "space_group": "P6_3/mmc", "share_of_atoms": 0.5, "formation_energy_eV_per_atom": -1.394, "structure_is_from": "OQMD"}], "energy_above_that_mixture_meV_per_atom": 7}, "structure": {"cell": {"a": 3.905, "c": 22.11}, "sites": [["Y", "3a", 0, 0, 0], ["H", "3a", 0, 0, 0.3347], ["I", "3a", 0, 0, 0.7635], ["Br", "3a", 0, 0, 0.5818]], "relaxed_in": "r²SCAN+rVV10", "before_relaxation": {"source": "a calculated one from the Alexandria database", "space_group": "R3m", "cell": {"a": 3.933, "c": 23.647}, "sites": [["Y", "3a", 0, 0, 0], ["H", "3a", 0, 0, 0.335], ["I", "3a", 0, 0, 0.7574], ["Br", "3a", 0, 0, 0.5869]]}}, "notes_on_the_results": {"notes": ["Through its 3 H, 3 I and 3 Br, Y shares faces with 6 Y.", "The strongest bonds, judged by their lengths, form layers, and the shortest contact between those is I–Br at 4.04 Å.", "The formation energy is relative to hcp Y (ferromagnetic in r²SCAN+rVV10, unlike the real metal; the moments lower that metal by about 40 meV per Y atom), H₂ molecules, solid I₂ and solid Br₂.", "No moments survive from a start with parallel spins.", "The band gap is indirect, from a point near k = (0.03, 0.03, 1.5) to a point near k = (0.12, 0.12, 0). The least direct gap lies at a point near k = (0.03, 0.03, 1.5). Here k is in the reciprocal axes of the conventional cell."]}, "run_times": {"relaxation_and_ground_state": ["The learned potential PET-MAD, first guess at the structure, which DFT may not use (4 atoms): 14 s on 4 vCPUs (AMD EPYC).", "r²SCAN+rVV10 single point, 2 runs (4 atoms): 5 s (64 k-points) and 11 s (100 k-points, spin-polarised) on 4 vCPUs.", "r²SCAN+rVV10 relaxation, 2 runs (4 atoms): 9 s (100 k-points, 6 steps) and 9 s (400 k-points, 2 steps) on 4 vCPUs.", "r²SCAN+rVV10 single point with band energies, 5 runs (4 atoms, 100 k-points): from 5 s (bands at 31 k-points) to 15 s (bands at 82 k-points) on 4 vCPUs, summing to 38 s.", "r²SCAN+rVV10+SOC single point with band energies (4 atoms, 64 k-points, bands at 11 k-points): 7 s on 4 vCPUs (AMD EPYC).", "r²SCAN+rVV10+SOC single point with band energies (4 atoms, 64 k-points, with a search for the band edges over many further k-points): 5 s on 16 vCPUs (AMD EPYC).", "Together these used 7.5 vCPU-minutes."]}}